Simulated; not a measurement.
{"formula": "Ca3AgGa3Ge2", "space_group": "P-62m", "property": "orbital make-up of the electronic states", "method": {"name": "r²SCAN, with Löwdin's projections of the states", "program": "our DFT code", "known_error": "In our tests on 61 crystals, our DFT code and VASP agreed within 0.05 eV on a centre and 1 point on a share nine times in ten, but another choice of orbitals often changes a share by 10 to 60% of itself, and typically moves a centre by 0.1 eV, or by 0.3 for an early metal's d and 0.7 for a metal's p."}, "notes": ["Our DFT code projects the states on free atoms' orbitals, made orthogonal by Löwdin's method, and our own script averages over energy, so counts and shares are approximate.", "A shell's centre is the mean energy of the middle 80% of its filled states, over all its element's atoms, and its marks are the means around their 10% and 90% points. Its count includes its share of the bonds, so a formally empty shell has one too.", "Energies are from the Fermi level, and states are counted down to −12 eV, or −17 for Ga 4s, Ga 4p, Ge 4s and Ge 4p. A shell may have gaps between its marks, so its centre is a mean and needn't be a level. Weight in a distant band can pull a mark far out, and the centre too.", "Densities of states are of both spins, and are converged to about 5%, except beside narrow peaks and in dips. Those at the Fermi level are averaged over about 0.1 eV, so beside a steep edge they take in its tail.", "The rest of the states lies in shells that aren't named, such as most elements' outer s, or in no orbital, as between the atoms. Most metals' empty p shells aren't projected on, so their neighbours' counts and shares take in part of that weight.", "The empty d shell of Ca is projected on for the shares, and not for the counts.", "The d shell of Ca is wide enough to take in part of the neighbours' states, so its weight at the Fermi level can be too high."], "structure": {"cell": {"a": 7.036, "c": 4.406}, "sites": [["Ca", "3f", 0.4253, 0, 0], ["Ag", "1a", 0, 0, 0], ["Ga", "3g", 0.7578, 0, 0.5], ["Ge", "2d", "1/3", "2/3", 0.5]], "relaxed_in": "r²SCAN", "starting_structure": "a calculated one from the Alexandria database"}, "values": {"filled_shells": {"Ag 4d": {"electrons_per_atom": 9.7, "centre_eV": -5.4, "lower_mark_eV": -6.1, "upper_mark_eV": -4.6}, "Ga 4s": {"electrons_per_atom": 1.3, "centre_eV": -6.21, "lower_mark_eV": -9.4, "upper_mark_eV": -1.7}, "Ga 4p": {"electrons_per_atom": 2.5, "centre_eV": -2.97, "lower_mark_eV": -7.9, "upper_mark_eV": -0.6}, "Ge 4s": {"electrons_per_atom": 1.5, "centre_eV": -8.38, "lower_mark_eV": -9.9, "upper_mark_eV": -4.0}, "Ge 4p": {"electrons_per_atom": 3.5, "centre_eV": -2.29, "lower_mark_eV": -5.6, "upper_mark_eV": -0.8}}, "states_at_the_fermi_level_per_eV_per_atom": 0.19, "mean_states_per_eV_per_atom_in_ranges_from_the_fermi_level": {"−1.5 to 0 eV": 0.44, "−0.3 to 0 eV": 0.23, "0 to 0.3 eV": 0.16, "0 to 1.5 eV": 0.32}, "shares_at_the_fermi_level_percent": {"Ga 4p": 31, "Ca 3d": 25, "Ge 4p": 21, "Ga 4s": 12, "Ge 4s": 3, "Ag 4d": 3, "the rest": 6}, "states_at_the_fermi_level_per_eV_per_atom_of_its_element": {"Ca 3d": 0.14, "Ag 4d": 0.043, "Ga 4s": 0.065, "Ga 4p": 0.17, "Ge 4s": 0.025, "Ge 4p": 0.18}}, "ground_state": {"method": "r²SCAN", "program": "our DFT code", "energy_above_hull_meV_per_atom": 29, "magnetic_order": "none"}, "notes_on_the_results": {"notes": ["Within 1.5 eV of the Fermi level the density of states, per eV and atom and averaged over about 0.1 eV, is highest (0.64) at −1.15 eV. It stays above half of that from −2.93 to −0.43 eV, which reaches beyond those 1.5 eV. Within 1.5 eV of the Fermi level it is lowest (0.16) at +0.25 eV."]}, "run_times": {"this_property": ["Our DFT code, r²SCAN single point with density of states, 2 runs (9 atoms, 288 k-points, 1,815-point k-mesh for the density of states): 23 s each on 16 vCPUs (AMD EPYC).", "Of these, the runs added for the analysis of the shells (methods run: r²SCAN) used 6.1 vCPU-minutes.", "Of these, the runs added for the analysis of the Fermi level (methods run: r²SCAN) used 6.1 vCPU-minutes.", "A calculation may also rest on runs that weren't added for it."]}}